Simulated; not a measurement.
{"material": "amorphous Ta₀.₈Sc₀.₂O₂.₃ on GaN", "family": "amorphous insulators on GaN and silicon carbide", "design": {"channel": "GaN", "host": "Ta", "guest": "Sc", "share": 0.2, "nitrogen": 0}, "what": "one periodic stack of amorphous Ta₀.₈Sc₀.₂O₂.₃ and GaN(0001), with two interfaces", "formula": "Ga120Sc6Ta24H18N120O78", "method": "Quenched from the melt with the learned potential PET-MAD, and partly relaxed in r²SCAN with the channel's inner planes held. The barriers use this stack's line-up, HSE06 edges for the channel, and dielectric-dependent PBE0 edges for the vibrating glass. The channel is two mirrored halves, whose backs are capped with hydrogen and face each other across a gap.", "check_against_measurements": {"summary": "Barriers for holes were compared with 18 photoemission values from three groups, mostly of simple oxides on GaN. A change of insulator within one group's values was 0.63 eV off, against 1.03 eV for predicting no change, but among the metal oxides alone it was hardly better than predicting no change. Barriers for electrons failed the same check (1.6 eV off, no better than no change), and oxynitrides, the interface's own dipole and the other properties are unchecked.", "properties": {"barrier for holes": {"bar": "missed, with an error in a change of 0.63 eV, where 0.5 was allowed and predicting no change gives 1.03", "least_change_taken_as_resolved": "0.65 eV"}}, "failed": {"barrier for electrons": "an error in a change of 1.63 eV, against a bar of 0.50 and 1.60 for predicting no change"}}, "known_limit": "Against 12 measured cases on GaN and SiC, ten of this method's conduction edges were within about 0.8 eV, as often high as low. MgO's was about 3 eV too low, and that of an oxide of Al and Ti 1.5 eV too high. So a change in the barrier for electrons between insulators was no better than predicting none.", "caveats": ["By our own rule, a cell is partly crystallised if its cations' strongest Bragg peak is over half a perfect crystal's. Glassy ones have 0.15 to 0.4 of it, and some lie between.", "The hybrid's gaps of these glasses can miss those of real films by about 2 eV either way. Silica's is 9.9 eV against a measured 8.9 (Afanas'ev and Stesmans, 2000), and MgO's barriers on GaN are 2.3 eV for holes and 0.1 for electrons, against a measured 1.2 and 2.8 (Supardan and colleagues, 2019)."], "against_photoemission": "This very pair wasn't compared. In the check's Ta₂O₅ on GaN, the insulator's conduction edge over the channel's valence edge is 0.78 eV above one group's measured value, and the barrier for holes is 0.44 eV above one group's measured value. This design may miss by another amount.", "quench_ps": 13.8, "partly_crystallised": false, "strongest_bragg_peak_of_the_cations": 0.339, "barriers_ev": {"electrons": 1.752, "holes": 0.808}, "r2scan_gap_at_one_k_point_ev": 2.251, "largest_force_left_ev_angstrom": 0.105, "structure_from_learned_potential": {"lattice_angstrom": [[9.567, 5.524, 0.0], [-9.567, 5.524, 0.0], [0.0, 0.0, 46.51]], "sites_fractional": [["Ga", 0.0019, 0.5012, 0.6032], ["Ga", 0.1667, 0.831, 0.6029], ["Ga", 0.0016, 0.0013, 0.6018], ["Ga", 0.1676, 0.3334, 0.6017], ["Ga", 0.3319, 0.6621, 0.6041], ["Ga", 0.3317, 0.1605, 0.6037], ["Ga", 0.5033, 0.5004, 0.604], ["Ga", 0.6669, 0.8308, 0.6025], ["Ga", 0.5009, 0.999, 0.6013], ["Ga", 0.6662, 0.3344, 0.6049], ["Ga", 0.835, 0.667, 0.6027], ["Ga", 0.834, 0.168, 0.6022], ["N", 0.1686, 0.6657, 0.5892], ["N", 0.3334, 0.9959, 0.5889], ["N", 0.1688, 0.1672, 0.5891], ["N", 0.3366, 0.4984, 0.5896], ["N", 0.4985, 0.828, 0.5897], ["N", 0.498, 0.3301, 0.5905], ["N", 0.6686, 0.6666, 0.5891], ["N", 0.8324, 0.9999, 0.5889], ["N", 0.6683, 0.1706, 0.5895], ["N", 0.8338, 0.4993, 0.5899], ["N", 0.0006, 0.8336, 0.5891], ["N", 0.9998, 0.3343, 0.5891], ["Ga", 0.1672, 0.6667, 0.5475], ["Ga", 0.333, 0.9994, 0.5472], ["Ga", 0.1674, 0.1668, 0.5473], ["Ga", 0.3344, 0.5002, 0.5476], ["Ga", 0.4994, 0.8319, 0.5475], ["Ga", 0.4998, 0.3328, 0.5482], ["Ga", 0.6669, 0.6666, 0.5473], ["Ga", 0.8331, 0.9999, 0.5472], ["Ga", 0.6672, 0.1681, 0.5475], ["Ga", 0.8333, 0.4996, 0.5478], ["Ga", 0.0, 0.8331, 0.5473], ["Ga", 0.9998, 0.3337, 0.5472], ["N", 0.0, 0.5, 0.5337], ["N", 0.1667, 0.8333, 0.5337], ["N", 0.0, 0.0, 0.5337], ["N", 0.1667, 0.3333, 0.5337], ["N", 0.3333, 0.6667, 0.5337], ["N", 0.3333, 0.1667, 0.5337], ["N", 0.5, 0.5, 0.5337], ["N", 0.6667, 0.8333, 0.5337], ["N", 0.5, 0.0, 0.5337], ["N", 0.6667, 0.3333, 0.5337], ["N", 0.8333, 0.6667, 0.5337], ["N", 0.8333, 0.1667, 0.5337], ["Ga", 0.0, 0.5, 0.4916], ["Ga", 0.1667, 0.8333, 0.4916], ["Ga", 0.0, 0.0, 0.4916], ["Ga", 0.1667, 0.3333, 0.4916], ["Ga", 0.3333, 0.6667, 0.4916], ["Ga", 0.3333, 0.1667, 0.4916], ["Ga", 0.5, 0.5, 0.4916], ["Ga", 0.6667, 0.8333, 0.4916], ["Ga", 0.5, 0.0, 0.4916], ["Ga", 0.6667, 0.3333, 0.4916], ["Ga", 0.8333, 0.6667, 0.4916], ["Ga", 0.8333, 0.1667, 0.4916], ["N", 0.1667, 0.6667, 0.4778], ["N", 0.3333, 1.0, 0.4778], ["N", 0.1667, 0.1667, 0.4778], ["N", 0.3333, 0.5, 0.4778], ["N", 0.5, 0.8333, 0.4778], ["N", 0.5, 0.3333, 0.4778], ["N", 0.6667, 0.6667, 0.4778], ["N", 0.8333, 1.0, 0.4778], ["N", 0.6667, 0.1667, 0.4778], ["N", 0.8333, 0.5, 0.4778], ["N", 0.0, 0.8333, 0.4778], ["N", 1.0, 0.3333, 0.4778], ["Ga", 0.1667, 0.6667, 0.4357], ["Ga", 0.3333, 1.0, 0.4357], ["Ga", 0.1667, 0.1667, 0.4357], ["Ga", 0.3333, 0.5, 0.4357], ["Ga", 0.5, 0.8333, 0.4357], ["Ga", 0.5, 0.3333, 0.4357], ["Ga", 0.6667, 0.6667, 0.4357], ["Ga", 0.8333, 1.0, 0.4357], ["Ga", 0.6667, 0.1667, 0.4357], ["Ga", 0.8333, 0.5, 0.4357], ["Ga", 0.0, 0.8333, 0.4357], ["Ga", 1.0, 0.3333, 0.4357], ["N", 0.0, 0.5, 0.422], ["N", 0.1667, 0.8333, 0.422], ["N", 0.0, 0.0, 0.422], ["N", 0.1667, 0.3333, 0.422], ["N", 0.3333, 0.6667, 0.422], ["N", 0.3333, 0.1667, 0.422], ["N", 0.5, 0.5, 0.422], ["N", 0.6667, 0.8333, 0.422], ["N", 0.5, 0.0, 0.422], ["N", 0.6667, 0.3333, 0.422], ["N", 0.8333, 0.6667, 0.422], ["N", 0.8333, 0.1667, 0.422], ["Ga", 0.0, 0.5, 0.3799], ["Ga", 0.1667, 0.8333, 0.3799], ["Ga", 0.0, 0.0, 0.3799], ["Ga", 0.1667, 0.3333, 0.3799], ["Ga", 0.3333, 0.6667, 0.3799], ["Ga", 0.3333, 0.1667, 0.3799], ["Ga", 0.5, 0.5, 0.3799], ["Ga", 0.6667, 0.8333, 0.3799], ["Ga", 0.5, 0.0, 0.3799], ["Ga", 0.6667, 0.3333, 0.3799], ["Ga", 0.8333, 0.6667, 0.3799], ["Ga", 0.8333, 0.1667, 0.3799], ["N", 0.1667, 0.6667, 0.3661], ["N", 0.3333, 1.0, 0.3661], ["N", 0.1667, 0.1667, 0.3661], ["N", 0.3333, 0.5, 0.3661], ["N", 0.5, 0.8333, 0.3661], ["N", 0.5, 0.3333, 0.3661], ["N", 0.6667, 0.6667, 0.3661], ["N", 0.8333, 1.0, 0.3661], ["N", 0.6667, 0.1667, 0.3661], ["N", 0.8333, 0.5, 0.3661], ["N", 0.0, 0.8333, 0.3661], ["N", 1.0, 0.3333, 0.3661], ["H", 0.3333, 1.0, 0.3442], ["H", 0.1667, 0.1667, 0.3442], ["H", 0.3333, 0.5, 0.3442], ["H", 0.5, 0.8333, 0.3442], ["H", 0.6667, 0.6667, 0.3442], ["H", 0.6667, 0.1667, 0.3442], ["H", 0.8333, 0.5, 0.3442], ["H", 0.0, 0.8333, 0.3442], ["H", 1.0, 0.3333, 0.3442], ["Ga", 0.0053, 0.5006, 0.0021], ["Ga", 0.1653, 0.8305, 0.0024], ["Ga", 0.0012, 0.9969, 0.0006], ["Ga", 0.1674, 0.3287, 0.0002], ["Ga", 0.3316, 0.6681, 0.999], ["Ga", 0.3354, 0.1667, 0.9987], ["Ga", 0.4999, 0.4993, 0.0013], ["Ga", 0.6636, 0.8304, 0.9998], ["Ga", 0.5041, 0.0067, 0.0008], ["Ga", 0.6692, 0.3379, 0.0013], ["Ga", 0.8321, 0.6657, 0.0024], ["Ga", 0.836, 0.1678, 0.9981], ["N", 0.1702, 0.6678, 0.0152], ["N", 0.3325, 0.9997, 0.0134], ["N", 0.168, 0.1626, 0.0142], ["N", 0.3319, 0.5007, 0.0128], ["N", 0.4987, 0.8357, 0.0131], ["N", 0.4982, 0.3319, 0.0144], ["N", 0.6658, 0.6667, 0.0148], ["N", 0.8328, 0.9982, 0.0122], ["N", 0.6735, 0.172, 0.0141], ["N", 0.8379, 0.5016, 0.0143], ["N", 0.9987, 0.8315, 0.0151], ["N", 0.002, 0.3305, 0.0137], ["Ga", 0.1678, 0.6669, 0.0565], ["Ga", 0.3335, 0.0007, 0.0557], ["Ga", 0.1673, 0.166, 0.0558], ["Ga", 0.3328, 0.5002, 0.0554], ["Ga", 0.4995, 0.8335, 0.0554], ["Ga", 0.4992, 0.3326, 0.056], ["Ga", 0.6665, 0.667, 0.0563], ["Ga", 0.8333, 0.0, 0.0551], ["Ga", 0.6684, 0.1676, 0.0558], ["Ga", 0.834, 0.5, 0.0563], ["Ga", 0.9999, 0.8335, 0.0565], ["Ga", 1.0, 0.332, 0.0557], ["N", 0.0, 0.5, 0.0696], ["N", 0.1667, 0.8333, 0.0696], ["N", 0.0, 0.0, 0.0696], ["N", 0.1667, 0.3333, 0.0696], ["N", 0.3333, 0.6667, 0.0696], ["N", 0.3333, 0.1667, 0.0696], ["N", 0.5, 0.5, 0.0696], ["N", 0.6667, 0.8333, 0.0696], ["N", 0.5, 0.0, 0.0696], ["N", 0.6667, 0.3333, 0.0696], ["N", 0.8333, 0.6667, 0.0696], ["N", 0.8333, 0.1667, 0.0696], ["Ga", 0.0, 0.5, 0.1117], ["Ga", 0.1667, 0.8333, 0.1117], ["Ga", 0.0, 0.0, 0.1117], ["Ga", 0.1667, 0.3333, 0.1117], ["Ga", 0.3333, 0.6667, 0.1117], ["Ga", 0.3333, 0.1667, 0.1117], ["Ga", 0.5, 0.5, 0.1117], ["Ga", 0.6667, 0.8333, 0.1117], ["Ga", 0.5, 0.0, 0.1117], ["Ga", 0.6667, 0.3333, 0.1117], ["Ga", 0.8333, 0.6667, 0.1117], ["Ga", 0.8333, 0.1667, 0.1117], ["N", 0.1667, 0.6667, 0.1254], ["N", 0.3333, 1.0, 0.1254], ["N", 0.1667, 0.1667, 0.1254], ["N", 0.3333, 0.5, 0.1254], ["N", 0.5, 0.8333, 0.1254], ["N", 0.5, 0.3333, 0.1254], ["N", 0.6667, 0.6667, 0.1254], ["N", 0.8333, 1.0, 0.1254], ["N", 0.6667, 0.1667, 0.1254], ["N", 0.8333, 0.5, 0.1254], ["N", 0.0, 0.8333, 0.1254], ["N", 1.0, 0.3333, 0.1254], ["Ga", 0.1667, 0.6667, 0.1675], ["Ga", 0.3333, 1.0, 0.1675], ["Ga", 0.1667, 0.1667, 0.1675], ["Ga", 0.3333, 0.5, 0.1675], ["Ga", 0.5, 0.8333, 0.1675], ["Ga", 0.5, 0.3333, 0.1675], ["Ga", 0.6667, 0.6667, 0.1675], ["Ga", 0.8333, 1.0, 0.1675], ["Ga", 0.6667, 0.1667, 0.1675], ["Ga", 0.8333, 0.5, 0.1675], ["Ga", 0.0, 0.8333, 0.1675], ["Ga", 1.0, 0.3333, 0.1675], ["N", 0.0, 0.5, 0.1813], ["N", 0.1667, 0.8333, 0.1813], ["N", 0.0, 0.0, 0.1813], ["N", 0.1667, 0.3333, 0.1813], ["N", 0.3333, 0.6667, 0.1813], ["N", 0.3333, 0.1667, 0.1813], ["N", 0.5, 0.5, 0.1813], ["N", 0.6667, 0.8333, 0.1813], ["N", 0.5, 0.0, 0.1813], ["N", 0.6667, 0.3333, 0.1813], ["N", 0.8333, 0.6667, 0.1813], ["N", 0.8333, 0.1667, 0.1813], ["Ga", 0.0, 0.5, 0.2234], ["Ga", 0.1667, 0.8333, 0.2234], ["Ga", 0.0, 0.0, 0.2234], ["Ga", 0.1667, 0.3333, 0.2234], ["Ga", 0.3333, 0.6667, 0.2234], ["Ga", 0.3333, 0.1667, 0.2234], ["Ga", 0.5, 0.5, 0.2234], ["Ga", 0.6667, 0.8333, 0.2234], ["Ga", 0.5, 0.0, 0.2234], ["Ga", 0.6667, 0.3333, 0.2234], ["Ga", 0.8333, 0.6667, 0.2234], ["Ga", 0.8333, 0.1667, 0.2234], ["N", 0.1667, 0.6667, 0.2371], ["N", 0.3333, 1.0, 0.2371], ["N", 0.1667, 0.1667, 0.2371], ["N", 0.3333, 0.5, 0.2371], ["N", 0.5, 0.8333, 0.2371], ["N", 0.5, 0.3333, 0.2371], ["N", 0.6667, 0.6667, 0.2371], ["N", 0.8333, 1.0, 0.2371], ["N", 0.6667, 0.1667, 0.2371], ["N", 0.8333, 0.5, 0.2371], ["N", 0.0, 0.8333, 0.2371], ["N", 1.0, 0.3333, 0.2371], ["H", 0.3333, 1.0, 0.2591], ["H", 0.1667, 0.1667, 0.2591], ["H", 0.3333, 0.5, 0.2591], ["H", 0.5, 0.8333, 0.2591], ["H", 0.6667, 0.6667, 0.2591], ["H", 0.6667, 0.1667, 0.2591], ["H", 0.8333, 0.5, 0.2591], ["H", 0.0, 0.8333, 0.2591], ["H", 1.0, 0.3333, 0.2591], ["O", 0.3505, 0.1308, 0.7018], ["O", 0.8252, 0.7016, 0.91], ["O", 0.5461, 0.7159, 0.7459], ["Ta", 0.2263, 0.99, 0.6728], ["O", 0.9785, 0.1857, 0.7834], ["O", 0.0224, 0.4102, 0.912], ["O", 0.312, 0.1132, 0.6418], ["O", 0.5162, 0.5187, 0.962], ["O", 0.8374, 0.9242, 0.7394], ["O", 0.8377, 0.6689, 0.6433], ["O", 0.0478, 0.5103, 0.964], ["Ta", 0.1849, 0.4923, 0.6701], ["O", 0.6797, 0.9432, 0.7876], ["O", 0.3714, 0.6363, 0.798], ["Ta", 0.2997, 0.426, 0.8838], ["O", 0.8451, 0.4764, 0.8675], ["Sc", 0.1091, 0.963, 0.8267], ["Ta", 0.2739, 0.9191, 0.8867], ["O", 0.5383, 0.0009, 0.6395], ["O", 0.9765, 0.8199, 0.8003], ["O", 0.2976, 0.4448, 0.6927], ["O", 0.1393, 0.3284, 0.6412], ["Ta", 0.4422, 0.0701, 0.8294], ["O", 0.4274, 0.5001, 0.8538], ["Ta", 0.335, 0.2952, 0.7069], ["Ta", 0.7989, 0.6636, 0.8027], ["O", 0.3224, 0.9111, 0.6857], ["O", 0.6169, 0.1633, 0.8514], ["O", 0.6974, 0.2121, 0.919], ["Ta", 0.1405, 0.5882, 0.9301], ["O", 0.0169, 0.1466, 0.9179], ["O", 0.5427, 0.8729, 0.9102], ["Ta", 0.0529, 0.2467, 0.8212], ["O", 0.5477, 0.2448, 0.8081], ["O", 0.4154, 0.9227, 0.8639], ["Ta", 0.5402, 0.2062, 0.9378], ["O", 0.1429, 0.3419, 0.8633], ["O", 0.0189, 0.3211, 0.6876], ["Ta", 0.7076, 0.7352, 0.7337], ["O", 0.1272, 0.7924, 0.9633], ["Sc", 0.4719, 0.8217, 0.7764], ["O", 0.4249, 0.0794, 0.9072], ["Ta", 0.664, 0.497, 0.6676], ["O", 0.2948, 0.2808, 0.9062], ["O", 0.3048, 0.2719, 0.7454], ["O", 0.5232, 0.0708, 0.9637], ["Ta", 0.672, 0.9927, 0.6616], ["O", 0.1547, 0.1586, 0.6871], ["O", 0.8357, 0.156, 0.643], ["O", 0.8461, 0.5423, 0.6873], ["O", 0.8508, 0.1745, 0.9588], ["O", 0.0269, 0.9775, 0.9609], ["Sc", 0.469, 0.0229, 0.7205], ["O", 0.8259, 0.6751, 0.9621], ["O", 0.5299, 0.4038, 0.6977], ["Ta", 0.417, 0.2336, 0.7768], ["O", 0.8078, 0.5052, 0.8078], ["O", 0.393, 0.8778, 0.7469], ["O", 0.1329, 0.9585, 0.9146], ["O", 0.9995, 0.0114, 0.6414], ["Ta", 0.4903, 0.7232, 0.9322], ["Sc", 0.8585, 0.8408, 0.6665], ["Ta", 0.8125, 0.0578, 0.7625], ["O", 0.0198, 0.5213, 0.643], ["O", 0.8265, 0.7035, 0.847], ["O", 0.0064, 0.6466, 0.9177], ["O", 0.7109, 0.6894, 0.694], ["O", 0.4852, 0.428, 0.784], ["O", 0.6574, 0.3731, 0.9626], ["O", 0.2421, 0.3528, 0.8107], ["Ta", 0.1728, 0.1563, 0.936], ["O", 0.1758, 0.2848, 0.9621], ["Sc", 0.6043, 0.0538, 0.8873], ["O", 0.4302, 0.9339, 0.807], ["Sc", 0.7717, 0.3438, 0.8329], ["O", 0.0314, 0.8394, 0.6859], ["O", 0.5856, 0.3852, 0.9137], ["Ta", 0.4322, 0.5231, 0.8112], ["O", 0.9244, 0.3057, 0.8287], ["O", 0.2833, 0.0794, 0.7996], ["O", 0.2962, 0.5608, 0.9098], ["O", 0.2563, 0.7754, 0.9106], ["Ta", 0.0185, 0.657, 0.6701], ["Ta", 0.653, 0.5453, 0.9348], ["O", 0.2842, 0.0489, 0.8537], ["O", 0.6812, 0.84, 0.6434], ["Ta", 0.0008, 0.8039, 0.9391], ["O", 0.6687, 0.3614, 0.6445], ["O", 0.803, 0.1062, 0.8879], ["O", 0.7621, 0.6487, 0.761], ["O", 0.6282, 0.659, 0.8123], ["O", 0.3246, 0.6742, 0.958], ["O", 0.5965, 0.9769, 0.6965], ["O", 0.5583, 0.6178, 0.9118], ["O", 0.0252, 0.0775, 0.835], ["O", 0.1438, 0.8165, 0.6422], ["O", 0.4969, 0.1819, 0.7499], ["Ta", 0.8896, 0.2179, 0.9194], ["Ta", 0.006, 0.1697, 0.6679], ["O", 0.1384, 0.6154, 0.6913], ["O", 0.7282, 0.1316, 0.7431], ["O", 0.8499, 0.0098, 0.6845], ["O", 0.6231, 0.8048, 0.961], ["O", 0.5429, 0.5193, 0.6427], ["Ta", 0.9053, 0.6583, 0.876], ["O", 0.0925, 0.7981, 0.8649], ["O", 0.3085, 0.6184, 0.6429], ["O", 0.3456, 0.1722, 0.9577]]}, "structure_after_r2scan": {"lattice_angstrom": [[9.567, 5.524, 0.0], [-9.567, 5.524, 0.0], [0.0, 0.0, 46.51]], "sites_fractional": [["Ga", 0.0027, 0.5031, 0.6033], ["Ga", 0.168, 0.8328, 0.6029], ["Ga", 0.0027, 0.0034, 0.602], ["Ga", 0.1689, 0.3354, 0.6017], ["Ga", 0.3331, 0.6641, 0.6039], ["Ga", 0.3331, 0.1626, 0.6038], ["Ga", 0.5048, 0.5028, 0.604], ["Ga", 0.6681, 0.8325, 0.6025], ["Ga", 0.5024, 0.0007, 0.6013], ["Ga", 0.667, 0.3364, 0.6051], ["Ga", 0.8361, 0.6694, 0.6029], ["Ga", 0.8348, 0.1697, 0.6023], ["N", 0.1694, 0.6673, 0.5891], ["N", 0.3347, 0.9979, 0.589], ["N", 0.1701, 0.1691, 0.5892], ["N", 0.3377, 0.5001, 0.5896], ["N", 0.4998, 0.8298, 0.5896], ["N", 0.4993, 0.3322, 0.5905], ["N", 0.67, 0.6685, 0.589], ["N", 0.8336, 0.0018, 0.5889], ["N", 0.6695, 0.1728, 0.5895], ["N", 0.8346, 0.5014, 0.5901], ["N", 0.0019, 0.8357, 0.5892], ["N", 0.0009, 0.3361, 0.5892], ["Ga", 0.1673, 0.6669, 0.5475], ["Ga", 0.3331, 0.9996, 0.5473], ["Ga", 0.1676, 0.1671, 0.5474], ["Ga", 0.3345, 0.5004, 0.5477], ["Ga", 0.4996, 0.8321, 0.5476], ["Ga", 0.4999, 0.3332, 0.5483], ["Ga", 0.6671, 0.6669, 0.5474], ["Ga", 0.8332, 0.0001, 0.5473], ["Ga", 0.6674, 0.1685, 0.5476], ["Ga", 0.8333, 0.4999, 0.5479], ["Ga", 0.0001, 0.8334, 0.5474], ["Ga", 0.9999, 0.334, 0.5473], ["N", 0.0, 0.5, 0.5337], ["N", 0.1667, 0.8333, 0.5337], ["N", 0.0, 0.0, 0.5337], ["N", 0.1667, 0.3333, 0.5337], ["N", 0.3333, 0.6667, 0.5337], ["N", 0.3333, 0.1667, 0.5337], ["N", 0.5, 0.5, 0.5337], ["N", 0.6667, 0.8333, 0.5337], ["N", 0.5, 0.0, 0.5337], ["N", 0.6667, 0.3333, 0.5337], ["N", 0.8333, 0.6667, 0.5337], ["N", 0.8333, 0.1667, 0.5337], ["Ga", 0.0, 0.5, 0.4916], ["Ga", 0.1667, 0.8333, 0.4916], ["Ga", 0.0, 0.0, 0.4916], ["Ga", 0.1667, 0.3333, 0.4916], ["Ga", 0.3333, 0.6667, 0.4916], ["Ga", 0.3333, 0.1667, 0.4916], ["Ga", 0.5, 0.5, 0.4916], ["Ga", 0.6667, 0.8333, 0.4916], ["Ga", 0.5, 0.0, 0.4916], ["Ga", 0.6667, 0.3333, 0.4916], ["Ga", 0.8333, 0.6667, 0.4916], ["Ga", 0.8333, 0.1667, 0.4916], ["N", 0.1667, 0.6667, 0.4778], ["N", 0.3333, 1.0, 0.4778], ["N", 0.1667, 0.1667, 0.4778], ["N", 0.3333, 0.5, 0.4778], ["N", 0.5, 0.8333, 0.4778], ["N", 0.5, 0.3333, 0.4778], ["N", 0.6667, 0.6667, 0.4778], ["N", 0.8333, 1.0, 0.4778], ["N", 0.6667, 0.1667, 0.4778], ["N", 0.8333, 0.5, 0.4778], ["N", 0.0, 0.8333, 0.4778], ["N", 1.0, 0.3333, 0.4778], ["Ga", 0.1667, 0.6667, 0.4357], ["Ga", 0.3333, 1.0, 0.4357], ["Ga", 0.1667, 0.1667, 0.4357], ["Ga", 0.3333, 0.5, 0.4357], ["Ga", 0.5, 0.8333, 0.4357], ["Ga", 0.5, 0.3333, 0.4357], ["Ga", 0.6667, 0.6667, 0.4357], ["Ga", 0.8333, 1.0, 0.4357], ["Ga", 0.6667, 0.1667, 0.4357], ["Ga", 0.8333, 0.5, 0.4357], ["Ga", 0.0, 0.8333, 0.4357], ["Ga", 1.0, 0.3333, 0.4357], ["N", 0.0, 0.5, 0.422], ["N", 0.1667, 0.8333, 0.422], ["N", 0.0, 0.0, 0.422], ["N", 0.1667, 0.3333, 0.422], ["N", 0.3333, 0.6667, 0.422], ["N", 0.3333, 0.1667, 0.422], ["N", 0.5, 0.5, 0.422], ["N", 0.6667, 0.8333, 0.422], ["N", 0.5, 0.0, 0.422], ["N", 0.6667, 0.3333, 0.422], ["N", 0.8333, 0.6667, 0.422], ["N", 0.8333, 0.1667, 0.422], ["Ga", 0.0, 0.5, 0.3799], ["Ga", 0.1667, 0.8333, 0.3799], ["Ga", 0.0, 0.0, 0.3799], ["Ga", 0.1667, 0.3333, 0.3799], ["Ga", 0.3333, 0.6667, 0.3799], ["Ga", 0.3333, 0.1667, 0.3799], ["Ga", 0.5, 0.5, 0.3799], ["Ga", 0.6667, 0.8333, 0.3799], ["Ga", 0.5, 0.0, 0.3799], ["Ga", 0.6667, 0.3333, 0.3799], ["Ga", 0.8333, 0.6667, 0.3799], ["Ga", 0.8333, 0.1667, 0.3799], ["N", 0.1667, 0.6667, 0.3661], ["N", 0.3333, 1.0, 0.3661], ["N", 0.1667, 0.1667, 0.3661], ["N", 0.3333, 0.5, 0.3661], ["N", 0.5, 0.8333, 0.3661], ["N", 0.5, 0.3333, 0.3661], ["N", 0.6667, 0.6667, 0.3661], ["N", 0.8333, 1.0, 0.3661], ["N", 0.6667, 0.1667, 0.3661], ["N", 0.8333, 0.5, 0.3661], ["N", 0.0, 0.8333, 0.3661], ["N", 1.0, 0.3333, 0.3661], ["H", 0.3333, 1.0, 0.3442], ["H", 0.1667, 0.1667, 0.3442], ["H", 0.3333, 0.5, 0.3442], ["H", 0.5, 0.8333, 0.3442], ["H", 0.6667, 0.6667, 0.3442], ["H", 0.6667, 0.1667, 0.3442], ["H", 0.8333, 0.5, 0.3442], ["H", 0.0, 0.8333, 0.3442], ["H", 1.0, 0.3333, 0.3442], ["Ga", 0.0025, 0.4992, 0.0021], ["Ga", 0.1625, 0.829, 0.0019], ["Ga", 0.9989, 0.9964, 0.0005], ["Ga", 0.1649, 0.328, 0.9996], ["Ga", 0.3292, 0.6672, 0.9991], ["Ga", 0.3323, 0.1657, 0.9983], ["Ga", 0.4973, 0.4987, 0.0014], ["Ga", 0.6609, 0.8298, 0.9993], ["Ga", 0.5014, 0.0062, 0.0002], ["Ga", 0.6662, 0.3372, 0.0006], ["Ga", 0.8292, 0.6649, 0.0026], ["Ga", 0.8332, 0.1671, 0.9979], ["N", 0.1678, 0.667, 0.0152], ["N", 0.3297, 0.9988, 0.0132], ["N", 0.166, 0.1623, 0.0139], ["N", 0.3292, 0.4997, 0.0129], ["N", 0.4966, 0.8355, 0.0129], ["N", 0.4956, 0.3308, 0.0142], ["N", 0.6633, 0.6666, 0.0148], ["N", 0.8305, 0.9975, 0.0121], ["N", 0.6708, 0.1716, 0.0137], ["N", 0.835, 0.5005, 0.0142], ["N", 0.9967, 0.8309, 0.015], ["N", 0.9999, 0.3293, 0.0137], ["Ga", 0.1675, 0.6669, 0.0564], ["Ga", 0.333, 0.0005, 0.0555], ["Ga", 0.1672, 0.1662, 0.0556], ["Ga", 0.3322, 0.5, 0.0553], ["Ga", 0.4993, 0.8336, 0.0553], ["Ga", 0.4989, 0.3324, 0.0559], ["Ga", 0.6661, 0.6671, 0.0563], ["Ga", 0.8328, 0.9999, 0.0549], ["Ga", 0.6681, 0.1677, 0.0555], ["Ga", 0.8335, 0.4998, 0.0562], ["Ga", 0.9997, 0.8335, 0.0565], ["Ga", 0.9999, 0.3319, 0.0556], ["N", 0.0, 0.5, 0.0696], ["N", 0.1667, 0.8333, 0.0696], ["N", 0.0, 0.0, 0.0696], ["N", 0.1667, 0.3333, 0.0696], ["N", 0.3333, 0.6667, 0.0696], ["N", 0.3333, 0.1667, 0.0696], ["N", 0.5, 0.5, 0.0696], ["N", 0.6667, 0.8333, 0.0696], ["N", 0.5, 0.0, 0.0696], ["N", 0.6667, 0.3333, 0.0696], ["N", 0.8333, 0.6667, 0.0696], ["N", 0.8333, 0.1667, 0.0696], ["Ga", 0.0, 0.5, 0.1117], ["Ga", 0.1667, 0.8333, 0.1117], ["Ga", 0.0, 0.0, 0.1117], ["Ga", 0.1667, 0.3333, 0.1117], ["Ga", 0.3333, 0.6667, 0.1117], ["Ga", 0.3333, 0.1667, 0.1117], ["Ga", 0.5, 0.5, 0.1117], ["Ga", 0.6667, 0.8333, 0.1117], ["Ga", 0.5, 0.0, 0.1117], ["Ga", 0.6667, 0.3333, 0.1117], ["Ga", 0.8333, 0.6667, 0.1117], ["Ga", 0.8333, 0.1667, 0.1117], ["N", 0.1667, 0.6667, 0.1254], ["N", 0.3333, 1.0, 0.1254], ["N", 0.1667, 0.1667, 0.1254], ["N", 0.3333, 0.5, 0.1254], ["N", 0.5, 0.8333, 0.1254], ["N", 0.5, 0.3333, 0.1254], ["N", 0.6667, 0.6667, 0.1254], ["N", 0.8333, 1.0, 0.1254], ["N", 0.6667, 0.1667, 0.1254], ["N", 0.8333, 0.5, 0.1254], ["N", 0.0, 0.8333, 0.1254], ["N", 1.0, 0.3333, 0.1254], ["Ga", 0.1667, 0.6667, 0.1675], ["Ga", 0.3333, 1.0, 0.1675], ["Ga", 0.1667, 0.1667, 0.1675], ["Ga", 0.3333, 0.5, 0.1675], ["Ga", 0.5, 0.8333, 0.1675], ["Ga", 0.5, 0.3333, 0.1675], ["Ga", 0.6667, 0.6667, 0.1675], ["Ga", 0.8333, 1.0, 0.1675], ["Ga", 0.6667, 0.1667, 0.1675], ["Ga", 0.8333, 0.5, 0.1675], ["Ga", 0.0, 0.8333, 0.1675], ["Ga", 1.0, 0.3333, 0.1675], ["N", 0.0, 0.5, 0.1813], ["N", 0.1667, 0.8333, 0.1813], ["N", 0.0, 0.0, 0.1813], ["N", 0.1667, 0.3333, 0.1813], ["N", 0.3333, 0.6667, 0.1813], ["N", 0.3333, 0.1667, 0.1813], ["N", 0.5, 0.5, 0.1813], ["N", 0.6667, 0.8333, 0.1813], ["N", 0.5, 0.0, 0.1813], ["N", 0.6667, 0.3333, 0.1813], ["N", 0.8333, 0.6667, 0.1813], ["N", 0.8333, 0.1667, 0.1813], ["Ga", 0.0, 0.5, 0.2234], ["Ga", 0.1667, 0.8333, 0.2234], ["Ga", 0.0, 0.0, 0.2234], ["Ga", 0.1667, 0.3333, 0.2234], ["Ga", 0.3333, 0.6667, 0.2234], ["Ga", 0.3333, 0.1667, 0.2234], ["Ga", 0.5, 0.5, 0.2234], ["Ga", 0.6667, 0.8333, 0.2234], ["Ga", 0.5, 0.0, 0.2234], ["Ga", 0.6667, 0.3333, 0.2234], ["Ga", 0.8333, 0.6667, 0.2234], ["Ga", 0.8333, 0.1667, 0.2234], ["N", 0.1667, 0.6667, 0.2371], ["N", 0.3333, 1.0, 0.2371], ["N", 0.1667, 0.1667, 0.2371], ["N", 0.3333, 0.5, 0.2371], ["N", 0.5, 0.8333, 0.2371], ["N", 0.5, 0.3333, 0.2371], ["N", 0.6667, 0.6667, 0.2371], ["N", 0.8333, 1.0, 0.2371], ["N", 0.6667, 0.1667, 0.2371], ["N", 0.8333, 0.5, 0.2371], ["N", 0.0, 0.8333, 0.2371], ["N", 1.0, 0.3333, 0.2371], ["H", 0.3333, 1.0, 0.2591], ["H", 0.1667, 0.1667, 0.2591], ["H", 0.3333, 0.5, 0.2591], ["H", 0.5, 0.8333, 0.2591], ["H", 0.6667, 0.6667, 0.2591], ["H", 0.6667, 0.1667, 0.2591], ["H", 0.8333, 0.5, 0.2591], ["H", 0.0, 0.8333, 0.2591], ["H", 1.0, 0.3333, 0.2591], ["O", 0.3505, 0.1363, 0.7027], ["O", 0.815, 0.7006, 0.9106], ["O", 0.5436, 0.7346, 0.7456], ["Ta", 0.2342, 0.9953, 0.6731], ["O", 0.9705, 0.219, 0.7807], ["O", 0.0122, 0.4082, 0.9118], ["O", 0.3155, 0.1201, 0.642], ["O", 0.509, 0.5172, 0.9623], ["O", 0.835, 0.9484, 0.7402], ["O", 0.8412, 0.6753, 0.6433], ["O", 0.04, 0.5059, 0.9641], ["Ta", 0.1895, 0.4992, 0.6702], ["O", 0.677, 0.9763, 0.7866], ["O", 0.3716, 0.6603, 0.7989], ["Ta", 0.2907, 0.4282, 0.8836], ["O", 0.818, 0.4736, 0.868], ["Sc", 0.1049, 0.9921, 0.8226], ["Ta", 0.2597, 0.9104, 0.8864], ["O", 0.5416, 0.0035, 0.6393], ["O", 0.9726, 0.8355, 0.7998], ["O", 0.302, 0.4527, 0.6927], ["O", 0.1429, 0.3338, 0.6412], ["Ta", 0.4292, 0.0747, 0.83], ["O", 0.4195, 0.5071, 0.8537], ["Ta", 0.3365, 0.3021, 0.7074], ["Ta", 0.7939, 0.6806, 0.8038], ["O", 0.3383, 0.9248, 0.6846], ["O", 0.6043, 0.165, 0.8518], ["O", 0.6877, 0.2078, 0.9187], ["Ta", 0.1313, 0.5872, 0.9304], ["O", 0.0053, 0.1406, 0.918], ["O", 0.5328, 0.8672, 0.9094], ["Ta", 0.0443, 0.2728, 0.8193], ["O", 0.5423, 0.2555, 0.8097], ["O", 0.4034, 0.9227, 0.863], ["Ta", 0.529, 0.2012, 0.9369], ["O", 0.135, 0.3509, 0.8627], ["O", 0.0209, 0.3295, 0.687], ["Ta", 0.7077, 0.7574, 0.7341], ["O", 0.1185, 0.7876, 0.9631], ["Sc", 0.4712, 0.8402, 0.7754], ["O", 0.4145, 0.0762, 0.9067], ["Ta", 0.6664, 0.5023, 0.6677], ["O", 0.2813, 0.2768, 0.9049], ["O", 0.3064, 0.2863, 0.746], ["O", 0.5149, 0.0677, 0.9632], ["Ta", 0.6741, 0.9938, 0.6615], ["O", 0.1567, 0.1688, 0.6878], ["O", 0.8377, 0.1599, 0.6428], ["O", 0.8476, 0.5476, 0.6872], ["O", 0.8436, 0.1735, 0.9587], ["O", 0.0204, 0.9752, 0.9608], ["Sc", 0.4921, 0.0528, 0.7206], ["O", 0.8184, 0.6719, 0.9625], ["O", 0.5309, 0.4084, 0.6972], ["Ta", 0.423, 0.2561, 0.7771], ["O", 0.7935, 0.5171, 0.8078], ["O", 0.4021, 0.9069, 0.7461], ["O", 0.1228, 0.9538, 0.914], ["O", 0.003, 0.0176, 0.6415], ["Ta", 0.4831, 0.7206, 0.9323], ["Sc", 0.8639, 0.8465, 0.667], ["Ta", 0.8066, 0.0858, 0.7605], ["O", 0.0199, 0.5256, 0.643], ["O", 0.8294, 0.7197, 0.8476], ["O", 0.9941, 0.6421, 0.9183], ["O", 0.7168, 0.702, 0.6951], ["O", 0.4841, 0.4475, 0.7855], ["O", 0.6509, 0.371, 0.962], ["O", 0.2337, 0.3812, 0.8093], ["Ta", 0.1639, 0.1539, 0.9351], ["O", 0.1695, 0.2832, 0.9614], ["Sc", 0.5954, 0.0503, 0.8865], ["O", 0.4205, 0.9469, 0.806], ["Sc", 0.7504, 0.3498, 0.8323], ["O", 0.0385, 0.8453, 0.6859], ["O", 0.5717, 0.3795, 0.9137], ["Ta", 0.4293, 0.5446, 0.8119], ["O", 0.9138, 0.3264, 0.8285], ["O", 0.2821, 0.101, 0.7988], ["O", 0.2857, 0.5599, 0.9099], ["O", 0.2503, 0.7757, 0.912], ["Ta", 0.0209, 0.6615, 0.6701], ["Ta", 0.6443, 0.5401, 0.9351], ["O", 0.2603, 0.0372, 0.8528], ["O", 0.6855, 0.8428, 0.6431], ["Ta", 0.9911, 0.8014, 0.9394], ["O", 0.6697, 0.3663, 0.6446], ["O", 0.7946, 0.1052, 0.8873], ["O", 0.7574, 0.6709, 0.7619], ["O", 0.626, 0.6828, 0.8133], ["O", 0.3189, 0.6715, 0.9584], ["O", 0.5981, 0.9752, 0.6962], ["O", 0.546, 0.6102, 0.912], ["O", 0.0148, 0.1003, 0.8308], ["O", 0.1466, 0.8201, 0.6421], ["O", 0.5088, 0.2136, 0.75], ["Ta", 0.8798, 0.2159, 0.9192], ["Ta", 0.0088, 0.1764, 0.6678], ["O", 0.1443, 0.6238, 0.691], ["O", 0.7181, 0.1505, 0.7387], ["O", 0.8532, 0.0153, 0.6843], ["O", 0.6194, 0.8045, 0.9606], ["O", 0.5474, 0.5265, 0.6426], ["Ta", 0.8948, 0.6569, 0.8766], ["O", 0.0868, 0.7727, 0.8669], ["O", 0.3108, 0.6239, 0.6427], ["O", 0.3372, 0.1692, 0.9573]]}, "definitions": "The barrier for holes is the channel's valence edge less the insulator's, and that for electrons is the insulator's conduction edge less the channel's. By our own rule, the glass's valence edge passes over one filled level for every 20 anions, which in oxides usually puts it 0.2 to 0.7 eV under the highest, and with nitrogen can put it further. Its conduction edge passes over up to as many empty levels that are spread over fewer than ten atoms.", "run_times": ["r²SCAN and HSE06 on the channel's crystal (4 atoms): 11 s on 16 vCPUs (Intel Xeon).", "melt, quench and vibrations of the glass with PET-MAD, 6 runs (99 atoms): 1,970 to 3,091 s each on 4 vCPUs (AMD EPYC).", "r²SCAN relaxation of the glass in the DFT code, 6 runs (99 atoms): 125 to 1,124 s each on 16 vCPUs (AMD EPYC, Intel Xeon).", "levels of the glass in the DFT code, once with HSE06 and twice with dielectric-dependent PBE0, 6 runs (99 atoms): 198 to 1,037 s each on 16 vCPUs (AMD EPYC, Intel Xeon).", "melt and quench of the insulator on the channel with PET-MAD, 10 runs (276 atoms): 581 to 1,950 s each on 16 vCPUs (AMD EPYC, Intel Xeon).", "r²SCAN relaxation of the stack in the DFT code, 10 runs (366 atoms): 359 to 1,039 s each on 16 vCPUs (AMD EPYC, Intel Xeon)."]}